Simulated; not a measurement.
{"formula": "Ag2CrO4", "space_group": "Pnma", "property": "an insulator's gap by self-consistent GW, the same whatever the starting functional", "method": {"name": "QSGW, starting from the crystal as relaxed in r²SCAN", "program": "VASP 6.6.1; our DFT code", "as_run": ["QSGW, by VASP on top of our DFT code's G₀W₀, on the structure that r²SCAN relaxed in our DFT code, without spin–orbit coupling or phonons. Starting from HSE06, the levels and orbitals are iterated in both G and the screening."], "by_quantity": ["band gap, least direct gap: QSGW"], "in_general": "Quasiparticle self-consistent GW iterates the levels and orbitals until they reproduce themselves, so it doesn't depend on the starting functional. Its screening lacks the attraction between electrons and holes and is too weak, so its gaps were 0.55 eV wider than measured ones on average over 154 crystals (Großmann and colleagues, 2025). Spin–orbit coupling and phonons, which both narrow gaps, are left out. Our DFT code calculates the first step and VASP the further cycles. Our own scripts extrapolate the first step in plane waves and k-points, add the cycles' change, corrected for their coarse mesh, and interpolate onto denser bands."}, "notes": ["QSGW, by VASP on top of our DFT code's G₀W₀, on the structure that r²SCAN relaxed in our DFT code, without spin–orbit coupling or phonons. Starting from HSE06, the levels and orbitals are iterated in both G and the screening."], "structure": {"cell": {"a": 10.028, "b": 6.942, "c": 5.51}, "sites": [["Ag", "4a", 0, 0, 0], ["Ag", "4c", 0.1355, 0.25, 0.5086], ["Cr", "4c", 0.3176, 0.25, 0.0223], ["O", "4c", 0.1534, 0.25, 0.0782], ["O", "4c", 0.3496, 0.25, 0.729], ["O", "8d", 0.1152, 0.5566, 0.6482]], "relaxed_in": "r²SCAN", "starting_structure": "a measured one from the Crystallography Open Database"}, "values": {"band_gap_by_QSGW_in_eV": 3.0, "least_direct_gap_by_QSGW_in_eV": 3.06}, "notes_on_the_results": {"notes": ["Band gap by QSGW: 3.00 eV, indirect, from Γ to the zone-boundary point k = (0, 0.5, 0.5). The least direct gap is 3.06 eV, at a point near k = (0, 0, 0.33). Here k is in the reciprocal axes of the conventional cell.", "Between the two edge states HSE06 gives a gap of 2.48 eV, one step of GW from it gives 2.67 and QSGW gives 3.00."], "on_the_method": {"caveats": ["The numerical error is about ±0.20 eV, its largest part from the wide broadening with which the cycles were run."], "uncertainty_of_the_calculation": {"band gap": "0.2 eV"}}}, "run_times": {"this_calculation": ["Our DFT code, G₀W₀@HSE06 quasiparticle energies with their ground state, 2 runs (28 atoms, 1,023 bands, 100 eV screening cutoff): 40 s (8 k-points) and 83 s (16 k-points) on 16 vCPUs.", "Our DFT code, G₀W₀@r²SCAN quasiparticle energies with their ground state, 2 runs (28 atoms, 2 k-points): 32 s (1,023 bands, 100 eV screening cutoff) and 64 s (1,089 bands, 105 eV screening cutoff) on 4 vCPUs (Intel Xeon).", "Our DFT code, G₀W₀@r²SCAN quasiparticle energies with their ground state (28 atoms, 2 k-points, 1,998 bands, 165 eV screening cutoff): 59 s on 16 vCPUs (Intel Xeon).", "Our DFT code, G₀W₀@r²SCAN quasiparticle energies with their ground state (28 atoms, 2 k-points, 3,803 bands, 260 eV screening cutoff): 59 s on 60 vCPUs (Intel Xeon).", "Our DFT code, r²SCAN single point with band energies, 2 runs (28 atoms, 24 k-points): 11 s (bands at 1 k-point) and 12 s (bands at 2 k-points) on 4 vCPUs (AMD EPYC)."]}}